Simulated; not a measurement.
{"formula": "Cs2YGaBr6", "space_group": "P2_1/c", "property": "Bader charges", "method": {"name": "r²SCAN+rVV10, with Bader's analysis of the density", "program": "our DFT code", "known_error": "In our tests on over 100 crystals, our DFT code's and VASP's mean charges of an element differed by 0.01 e in the median, and by about 0.3 e at most, in perchlorates, where our DFT code's match a calculation with all the electrons."}, "notes": ["A Bader charge is not an oxidation state: in a salt it's usually smaller, and in an alloy it also counts how the atoms share the space.", "Our own script averages the atoms' charges, and gives any maximum of the density on a bond between two like atoms of a non-metal or metalloid to those atoms.", "The remaining notes are on the crystal's structure and ground state.", "The gap of a halide in r²SCAN+rVV10 is typically 25 to 35% too narrow, by our tests."], "values": {"mean_charges_e": {"Cs": 0.87, "Y": 2.08, "Ga": 0.7, "Br": -0.75}, "mean_basin_volumes_Å3": {"Cs": 40.9, "Y": 14.6, "Ga": 22.3, "Br": 42.0}}, "structure": {"cell": {"a": 7.981, "b": 8.085, "c": 13.947, "beta": 124.41}, "sites": [["Cs", "4e", 0.2627, 0.0454, 0.7504], ["Y", "2a", 0, 0, 0], ["Ga", "2d", 0.5, 0, 0.5], ["Br", "4e", 0.1885, -0.0026, 0.2398], ["Br", "4e", 0.2179, 0.7169, 0.0221], ["Br", "4e", 0.311, 0.1971, 0.0281]], "relaxed_in": "r²SCAN+rVV10", "starting_structure": "a calculated one from the Alexandria database"}, "ground_state": {"method": "r²SCAN+rVV10", "program": "our DFT code", "energy_above_hull_meV_per_atom": 53, "magnetic_order": "none"}, "run_times": {"this_property": ["Our DFT code, r²SCAN+rVV10 single point with Bader charges (20 atoms, 60 k-points): 26 s on 16 vCPUs (Intel Xeon)."]}}